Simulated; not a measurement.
{"fragment": "SiH2I2", "formula": "SiH2I2", "covered_by": "CH2CHCH2*, 6 in the cell, or 5.2 a nm²", "face": "NiSi₂(111)", "about": "Part of a network of reactions for the thermal atomic layer deposition of NiSi2 on itself. The slab was cut from the crystal at rev-vdW-DF2's lattice (a = 5.437 Å), and is 10.9 Å thick, with its lowest 50% of atoms held and Si outermost. In rev-vdW-DF2 it had the lowest surface energy of 18 endings of 9 low-index faces that aren't polar, each in its smallest cell, at chemical potentials midway between those of the film's equilibria with its two neighbouring solids. In rev-vdW-DF2's tests of this slab with Cl, CO and an adatom, a finer k-mesh than the energies' moved an energy of adsorption by up to 0.02 eV (2.5%), a wider cell (where the site was the same) by 0.009 eV (1.1%), and more held layers by 0.01 eV (1.2%), where the percentages are of those energies' mean size.", "method": "Plane-wave PAW DFT in our DFT code. rev-vdW-DF2 made the structures and vibrations, from starts that learned potentials proposed, and r²SCAN+rVV10, optB88-vdW and RPBE are single points on those structures. optB88-vdW is close kin to rev-vdW-DF2, so their agreement shows little. RPBE has no dispersion, so it binds large fragments too weakly, to the slab and to each other. A star marks what is adsorbed. Energies are electronic, with no zero-point energy unless they say so. PET-MAD ran with D3 dispersion. The slab is Ni36Si72, with its lowest 54 atoms held, in a cell of 1.15 nm² by 32.5 Å, with a dipole correction. Its k-mesh is 2×2 shifted for structures and 3×3 shifted for energies, which are extrapolated from a Gaussian smearing of 0.2 eV. Each energy had a search for lower electronic states. rev-vdW-DF2's also tested for a magnet, and the other methods have spin only where it found one. In a bond or a structure the slab's atoms are marked (s) and the layer's (l), and z is from the slab's highest atom under the layer alone. Atoms count as bonded within 1.22 times the sum of their covalent radii plus 0.1 Å, and hollows of different stacking aren't told apart. Wavenumbers are with the slab held still, so by the reduced mass the stretch of a bond to one of its atoms is too low, by up to about half where that atom is much the lighter. The layer is held still too, so the stretch of a heavy atom's bond to one of its light atoms can be several times too low. The layer's copies are spectators, and whatever the equation names is added to them. Every structure has that same count, which stay whole on the slab but are arranged anew, and its energy is taken against the layer alone, as its own search arranged it, which needn't be the lowest way. What is added can squeeze the spectators into the rest of a small cell, which can cost more than on a wide face at this coverage. Only a metal atom that is added, bare or in a complex, may bond to spectators, and not if one of its ligands is their like. Any other bond to one counts as another species, and so as another step. Whether such a layer would form, or last at a process's temperature, isn't tested here.", "the_layer_alone_in_rev-vdW-DF2": {"copies_by_their_bonds": {"C to 1 Si": 4, "C to 1 Si (×3)": 2}, "it_rebuilds_the_face": "It moves atoms of the slab by up to about 0.9 Å."}, "known_errors": ["Against 9 binding energies of H, O and small molecules on Ru, Rh and Ir, derived from measurements, the mean absolute error was 0.33 eV (29% of the mean size) in rev-vdW-DF2, 0.49 (43%) in r²SCAN+rVV10, 0.33 (29%) in optB88-vdW and 0.29 (25%) in RPBE. In rev-vdW-DF2, all of them were too strong. RPBE's error is mostly that of NH₃ and two alkanes, which it binds too weakly or not at all. In rev-vdW-DF2, 7 differences between them of over 0.2 eV (0.61 on average) were 25% off, and 100% had the right sign. So rev-vdW-DF2 missed our pass mark (0.2 eV and 25%, with differences under 50% off and 85% right in sign). Trends between faces are barely tested. No measured case had a halogen, a precursor or a large ligand, or was on Mo or a compound.", "That check is of clean faces. Among spectators only two values were checked, water's binding among O on Ru and CO's barrier to burning among O on Rh (with 0.44 of a layer, against the measured 0.5), and the mean absolute error was 0.18 eV (20% of the mean size) in rev-vdW-DF2, 0.33 (37%) in r²SCAN+rVV10, 0.18 (21%) in optB88-vdW and 0.27 (30%) in RPBE. These are too few for a pass.", "A lower arrangement may exist. A fragment that is no step's reactant has seldom had such a start.", "Of 161 random states and tops on covered faces, a search twice as long from another seed found one lower by over 0.1 eV for 29 (18%), by 1.12 eV at most, and only a higher one for 25. It found one for 1 of the 2 that had none.", "In 14 random cases with no spin in the narrower cells, VASP's r²SCAN+rVV10 gave the saddles' heights over their two ends within 0.008 eV of this program's on average (1.0% of their mean size), and 0.04 eV at worst."], "search": "The learned potential PET-MAD relaxed 112 starts, and then 64 changes to the lowest. The starts brought the free molecule down onto the layer or into a hole in it, or took its poses from the clean face, so a lower form may lie behind a barrier. Some were set aside, as two spectators came within bonding distance (2 starts); one of the slab's atoms left its site (2 starts). Another learned potential relaxed the lowest again. DFT relaxed 5 of the proposed structures.", "reaction": "SiH2I2(g) → SiH2I2*", "its_energy_eV": {"covered": {"rev-vdW-DF2": -0.53, "r²SCAN+rVV10": -0.55, "optB88-vdW": -0.72, "RPBE": 0.25, "range": "0.97 eV, 189% of their mean size (0.19 eV without RPBE)", "signs": "differ, but only by RPBE's"}, "clean": {"rev-vdW-DF2": -0.54, "r²SCAN+rVV10": -0.54, "optB88-vdW": -0.65, "RPBE": 0.25}}, "rise_from_the_clean_face_eV": {"rev-vdW-DF2": 0.01, "r²SCAN+rVV10": 0.0, "optB88-vdW": -0.07, "RPBE": -0.01, "range": "0.08 eV, of values near zero (0.08 eV without RPBE)", "signs": "too near zero to tell"}, "in_rev-vdW-DF2": {"bonded": "it lies clear of the slab", "bonded_on_the_clean_face": "no bond to the slab", "bonds_to_the_slab_Å": "none, and the nearest contact is 4.93 Å", "own_bonds_Å": {"I1–Si2": 2.46, "Si2–H3": 1.49, "Si2–H4": 1.49, "Si2–I5": 2.46}, "bader_charge_e": 0.04, "bader_charges_e": {"I1": -0.5, "Si2": 2.27, "H3": -0.62, "H4": -0.62, "I5": -0.5}, "work_function_eV": {"the_layer_alone": 3.99, "with_it": 3.97}, "wavenumbers_cm-1": "13 15 17 29 31 74 84 309 372 482 633 752 895 2168 2193", "to_the_nearest_spectators_Å": ["I5–H(l) 3.11", "I1–H(l) 3.27", "I5–H(l) 3.36"], "structure_Å": "I1 0.00 0.00 4.69; Si2 0.23 -2.42 5.08; H3 -0.55 -3.14 4.04; H4 -0.28 -2.70 6.45; I5 2.56 -3.16 4.97; H(l) 1.30 -2.28 2.27; H(l) 1.27 0.76 1.78; H(l) 5.54 -4.06 3.69"}, "notes_on_the_results": {"doubts": ["SiH2I2*, with the layer, moves an atom of the slab by about 0.92 Å, so it doesn't simply lie on the face as that was cut."]}, "run_times": ["a search for a fragment's layers with the learned potential PET-MAD (196 atoms): 9,263 s on 16 vCPUs (AMD EPYC).", "anneals by molecular dynamics, and relaxations with a learned potential, and not DFT (156 atoms): 119 s on one shared H100.", "relaxations with a learned potential, and not DFT, 2 runs (156 to 161 atoms): 1 to 3 s each on one shared H100.", "rev-vdW-DF2 relaxation of a slab in our DFT code, 9 runs (156 to 161 atoms): 142 to 419 s each on 16 vCPUs (AMD EPYC, Intel Xeon).", "rev-vdW-DF2 single point on a slab in our DFT code, with a search for lower electronic states, 4 runs (156 to 161 atoms): 42 to 478 s each on 16 vCPUs (AMD EPYC).", "a search for a fragment's poses with the learned potential PET-MAD (113 atoms): 579 s on 16 vCPUs (AMD EPYC).", "a search for a fragment's poses among spectators with the learned potential PET-MAD (161 atoms): 1,769 s on 16 vCPUs (AMD EPYC).", "r²SCAN+rVV10 single point on a slab in our DFT code, with a search for lower electronic states, 2 runs (156 to 161 atoms): 789 to 1,135 s each on 16 vCPUs (Intel Xeon).", "optB88-vdW single point on a slab in our DFT code, with a search for lower electronic states, 2 runs (156 to 161 atoms): 112 to 200 s each on 16 vCPUs (Intel Xeon).", "RPBE single point on a slab in our DFT code, with a search for lower electronic states, 2 runs (156 to 161 atoms): 71 to 110 s each on 16 vCPUs (AMD EPYC, Intel Xeon).", "rev-vdW-DF2 force constants of an adsorbate by finite differences in our DFT code (161 atoms): 1,114 s on 16 vCPUs (Intel Xeon)."]}